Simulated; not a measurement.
{"formula": "Pb7PoBr12", "space_group": "R-3", "property": "relaxed structure and formation energy", "method": {"name": "r²SCAN+rVV10", "program": "dft", "known_error": "On compounds with a large volume per atom in our tests, it missed measured formation enthalpies by 0.06 eV per atom and volumes by 1.7% on average."}, "notes": ["A learned potential took the relaxation's first steps, and DFT finished it. No distortion of lower symmetry was looked for, except any that an order of spins or orbitals brings, so the crystal may be unstable against one.", "The values with spin–orbit coupling rest on a further run, with no atom moved. All the others leave it out. In our tests on four compounds of Pb, formation energies lay 0.12 eV per atom below measured enthalpies on average without the coupling, and 0.03 below with it.", "The hull is built from a list of measured and predicted phases of these elements, in the same method. Most of those were relaxed by a learned potential and then loosely by DFT, which in a few left the potential's cell as it was.", "Without spin–orbit coupling, which lowers free atoms of Tl, Pb, Bi and Po, the cohesive energy is too high.", "The density takes Po's mass number as 209.", "A label such as Pb1 counts that element's sites, in the structure's order.", "Our list of phases has no other structure of this formula, so none was compared.", "Nearly all the compounds of Po from which the hull is built are copies of like elements' compounds, so a missing competing phase is likelier than usual.", "Polonium has no stable isotope, so this crystal is radioactive.", "Without spin–orbit coupling, the gap in r²SCAN+rVV10 of a compound of Pb, Bi or Po can be far wider than the real one, as it is in PbTe and Bi₂Te₃.", "With spin–orbit coupling a gap in r²SCAN+rVV10 is usually too narrow, so it needn't be nearer the real one than the gap without."], "values": {"formation_energy_eV_per_atom": -0.913, "energy_above_hull_meV_per_atom": 70, "cohesive_energy_eV_per_atom": 3.01, "band_gap_eV": 2.44, "gap_is_direct": true, "least_direct_gap_eV": 2.44, "density_g_per_cm3": 5.64, "volume_Å3_per_atom": 38.57, "magnetic_order": "none", "formation_energy_with_spin_orbit_eV_per_atom": -0.813, "band_gap_with_spin_orbit_eV": 1.51, "least_direct_gap_with_spin_orbit_eV": 1.51, "dimensions_of_bonding": 3, "is_polar": false, "nearest_neighbours_Å": {"Pb–Br": 3.01, "Pb–Po": 3.26}, "neighbours": {"Pb1": "6 Br at 3.04 Å [PbBr₆ octahedron]", "Pb2": "5 Br at 3.01 to 3.08 Å and 1 Po at 3.26 Å", "Po": "6 Pb at 3.26 Å [octahedron]", "Br1": "3 Pb (1 at 3.03, 1 at 3.04 and 1 at 3.08 Å)", "Br2": "3 Pb (1 at 3.01 and 2 at 3.02 Å)"}, "lowest_mixture_of_other_formulas": [{"formula": "PbBr2", "space_group": "Pnma", "share_of_atoms": 0.9, "formation_energy_eV_per_atom": -1.055, "structure_is_from": "the Materials Project"}, {"formula": "PbPo", "space_group": "Fm-3m", "share_of_atoms": 0.1, "formation_energy_eV_per_atom": -0.334}], "energy_above_that_mixture_meV_per_atom": 70}, "structure": {"cell": {"a": 15.858, "c": 10.626}, "sites": [["Pb", "3a", 0, 0, 0], ["Pb", "18f", 0.0477, 0.1855, 0.3206], ["Po", "3b", 0, 0, 0.5], ["Br", "18f", 0.0424, 0.1733, 0.8353], ["Br", "18f", 0.0382, 0.5917, 0.1583]], "relaxed_in": "r²SCAN+rVV10", "before_relaxation": {"source": "a guess, made by putting other elements into another crystal's structure, with its cell estimated from like compounds, by learned potentials and a fit to DFT's volumes", "space_group": "R-3", "cell": {"a": 16.075, "c": 10.911}, "sites": [["Pb", "3a", 0, 0, 0], ["Pb", "18f", 0.0432, 0.1856, 0.324], ["Po", "3b", 0, 0, 0.5], ["Br", "18f", 0.0362, 0.1653, 0.8302], ["Br", "18f", 0.037, 0.5848, 0.1566]]}}, "notes_on_the_results": {"notes": ["Through its 6 Br, Pb1 shares edges with 6 Pb. Through its 5 Br, Pb2 shares edges with 2 Pb, and corners with 6 Pb (Pb–Br–Pb 97 to 168°). That count leaves out Po.", "The formation energy is relative to fcc Pb, simple cubic Po and solid Br₂.", "The relaxed crystal is itself among the listed phases, one built by analogy with a form of Pb₇TeBr₁₂.", "No moments survive from a start with parallel spins.", "The band gap is direct, at the zone-boundary point k = (0, 1, 0.5). Here k is in the reciprocal axes of the conventional cell."]}, "run_times": {"relaxation_and_ground_state": ["The learned potential PET-MAD, first guess at the structure, which DFT may not use (20 atoms): 19 s on 4 vCPUs (AMD EPYC).", "r²SCAN+rVV10 single point (20 atoms, 3×3×3 k-mesh, spin-polarised): 76 s on 16 vCPUs (Intel Xeon).", "r²SCAN+rVV10 single point (20 atoms, 2×2×2 k-mesh): 95 s on 4 vCPUs (Intel Xeon).", "r²SCAN+rVV10 relaxation, 2 runs (20 atoms): 36 s (4×4×4 k-mesh, 2 steps) and 3.7 min (3×3×3 k-mesh, 12 steps) on 16 vCPUs (Intel Xeon).", "r²SCAN+rVV10 single point with band energies, 2 runs (20 atoms, 3×3×3 k-mesh): 27 s (bands at 26 k-points) and 50 s (bands at 43 k-points) on 16 vCPUs (Intel Xeon).", "r²SCAN+rVV10+SOC single point with band energies, 2 runs (20 atoms, 2×2×2 k-mesh): 3.0 min (bands at 5 k-points) and 32 min (with a search for the band edges over many further k-points) on 16 vCPUs (Intel Xeon).", "Together these used 11 vCPU-hours."]}}